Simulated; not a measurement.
{"property": "migration barrier of a dopant or an impurity", "host": "HfO2", "host_structure": "polar orthorhombic", "guest": "Si", "defect": "interstitial Si", "charge": 0, "unpaired_electrons": 0, "choice_of_charge": "A rough first look in r²SCAN tried the charges +4, +2 and 0. This one was taken as the lowest of those over part of the gap. It needn't be the stable one at a given Fermi level.", "definition": "The highest point of the lowest path that was found on which the guest can travel without end in at least one direction, counted from the defect's lowest form (a form is a relaxed local minimum), at a fixed charge and spin. As for diffusion in equilibrium, the path needn't pass through that form, though a guest that starts there has to get out of it first. The guest may take a host atom's site while that atom stays beside it (within 3.3 Å for the lowest form, unless the path has a lower one, and about 4.7 Å on the way, or 0.3 Å more in the larger cell). It leaves out the energy to form the defect, and any trapping at others.", "method": "Plane-wave PAW DFT in our DFT code, on the host's r²SCAN lattice, with the supercell fixed and all atoms free. Forms were relaxed from many starts and joined by climbing-image elastic bands, in r²SCAN at 420 eV, in 96 sites with one mean-value k-point. The search then went on from its low forms and hops in 288 sites with the Γ point. In all it took 185 relaxations and 169 bands in r²SCAN. r²SCAN's barrier is from single points on the deciding structures, at 520 eV with one mean-value k-point. HSE06's adds to each of those the change from r²SCAN to HSE06 in the 96-site cell, where both relaxed the forms and the bands. HSE06 had no search of its own. The barrier has no spin polarisation. Single points at 420 eV, with the searches' k-points, then tested the lowest form and the highest saddle against r²SCAN's triplet and, if that lay under 2.5 eV above, against a start with opposite spins. Warnings about magnetism can come from those. There is no zero-point, thermal, spin–orbit or added dispersion term.", "known_errors": "Against measured barriers of interstitials, r²SCAN missed 13 in covalent semiconductors, mostly silicon, by 0.11 eV on average (at worst 0.75 too low); 5 of H, Li and He in TiO₂, SnO₂ and In₂O₃ by 0.42 eV on average (at worst 1.15 too low); and 10 loosely measured ones, most in nitrides, by 0.43 eV on average (at worst 1.15 too low). HSE06 did about as well. None was of a halogen or in HfO₂, ZrO₂ or Al₂O₃, and a measured barrier can include trapping or be along a harder direction. The search can miss a lower form or path. A second one, with other random starts and twice the effort, moved 3 of 97 barriers by over 0.1 eV. VASP, on the same structures, came within 0.02 eV of 18 r²SCAN barriers of closed-shell defects in hosts with a gap, on average, and 0.11 at worst.", "migration_barrier_eV": {"r2SCAN": 1.42, "HSE06": 1.39}, "r2SCAN_barrier_is_for_travel": "along [0 0 1]", "directions": {"about": "These are r²SCAN's as relaxed, and those by extent count from form A. Directions and planes are in the conventional cell, and stand for their equivalents, which together may span more dimensions than one path does. All but the lowest had a lighter search, and so are upper bounds.", "r2SCAN_barriers_by_extent_of_travel_eV": {"along [0 0 1]": 1.42, "within the (0 1 0) plane": 1.51, "in all three dimensions": 2.04}}, "path": {"about": "Structures and energies here are r²SCAN's as relaxed, before the final single points, and energies count from form A. A letter stands for all of a form's copies by symmetry, and a hop may be taken either way. Up to five of the lowest forms are listed, with those on the path. Other atoms than those named may lie well off their sites.", "forms": {"A": {"r2SCAN_energy_eV": 0.0, "is": "Si between the sites. Nearest to the guest are 2 O at 1.70 to 1.73 Å."}, "B": {"r2SCAN_energy_eV": 0.01, "is": "Si between the sites. Nearest to the guest are 2 O at 1.70 to 1.75 Å."}, "C": {"r2SCAN_energy_eV": 0.27, "is": "Si between the sites. Nearest to the guest are 2 O at 1.69 to 1.76 Å."}, "D": {"r2SCAN_energy_eV": 0.34, "is": "Si 0.8 Å from a site of O, with a displaced O atom 1.6 Å from it. Nearest to the guest are 2 O at 1.64 to 1.76 Å."}, "E": {"r2SCAN_energy_eV": 0.4, "is": "Si between the sites. Nearest to the guest are 2 O at 1.71 to 1.78 Å."}, "F": {"r2SCAN_energy_eV": 0.71, "is": "Si between the sites. Nearest to the guest are 2 O at 1.72 to 1.74 Å."}, "G": {"r2SCAN_energy_eV": 0.73, "is": "Si between the sites. Nearest to the guest are 3 O at 1.77 to 1.87 Å."}, "H": {"r2SCAN_energy_eV": 0.88, "is": "Si between the sites. Nearest to the guest are 3 O at 1.72 to 1.93 Å."}}, "hops": [{"hop": 1, "between": ["A", "H"], "largest_moves": "O by 0.7 Å, Si by 0.7 Å and O by 0.6 Å", "r2SCAN_energies_along_it_eV": [0.0, 0.39, 0.86, 1.22, 0.88]}, {"hop": 2, "between": ["H", "F"], "largest_moves": "O by 1.3 Å, O by 1.2 Å and Si by 0.8 Å", "r2SCAN_energies_along_it_eV": [0.88, 1.14, 1.42, 1.34, 1.17, 0.87, 0.83, 0.71], "is_the_highest": true}, {"hop": 3, "between": ["G", "F"], "largest_moves": "O by 0.8 Å and Si by 0.5 Å", "r2SCAN_energies_along_it_eV": [0.73, 0.79, 0.75, 0.73, 0.71]}, {"hop": 4, "between": ["G", "A"], "largest_moves": "Si by 2.0 Å", "r2SCAN_energies_along_it_eV": [0.73, 1.05, 1.13, 1.09, 0.52, 0.47, 0.0]}], "a_sequence_of_hops_that_repeats": [1, 2, 3, 4], "at_the_highest_saddle": "Nearest to the guest are 2 O at 1.67 to 1.82 Å."}, "r2SCAN_as_relaxed_by_sites_in_the_supercell_eV": {"96": 1.45, "288": 1.42, "96, for the larger cell's form and saddle": 1.45}, "structures": {"about": "The cells are the host's r²SCAN ones. The atoms are those within 4.5 Å of the guest, in Å from it, as r²SCAN relaxed them. The saddle needn't lie beside the lowest form.", "space_group": "Pca2_1 (29)", "conventional_cell_ang": [[5.246, 0.0, 0.0], [0.0, 5.03, 0.0], [0.0, 0.0, 5.059]], "supercell_ang": [[10.493, 0.0, 10.118], [10.493, 0.0, -10.118], [0.0, 15.091, -10.118]], "lowest_form": ["Si 0.00 0.00 0.00", "O 0.96 0.93 -1.05", "O -0.86 -0.96 -1.15", "O -1.21 -1.32 1.28", "Hf -0.03 2.55 0.11", "O -1.87 1.63 -0.71", "Hf 0.45 -0.24 2.58", "Hf 0.17 -2.65 0.13", "Hf -2.66 -0.14 0.08", "O 1.66 -1.61 -1.33", "Hf 2.69 -0.36 0.09", "Hf 0.49 -0.26 -2.77", "O -0.38 1.65 2.27", "O 1.67 -1.91 1.38", "O 2.21 0.69 1.87", "O -0.51 1.41 -3.32", "O -3.06 0.76 1.90", "O 3.53 1.38 -0.66", "O 1.46 3.41 1.30", "O -1.63 -3.53 -0.69", "O 1.63 3.44 -1.23", "O 2.20 0.73 -3.35", "O -3.54 -1.58 -1.23", "O -0.43 -3.63 1.89", "O -1.16 -1.26 -3.75", "O -0.98 -1.21 3.81", "Hf -2.24 2.46 -2.54", "O -1.02 3.87 -1.25", "O -1.19 3.84 1.30", "Hf -2.22 2.47 2.64", "Hf -2.22 -2.65 -2.50", "Hf -2.23 -2.61 2.58", "O -3.83 -1.58 1.30", "O 0.98 -4.32 -0.67", "O 1.65 -1.61 3.84", "O 1.51 -1.68 -3.87", "O -4.37 0.76 -0.68"], "highest_saddle": ["Si 0.00 0.00 0.00", "O 1.30 0.89 0.57", "O -1.34 1.22 0.00", "O -0.58 -1.89 -0.98", "Hf 0.52 -0.54 -2.30", "O 1.91 -1.61 -0.58", "Hf -2.45 -0.49 0.89", "Hf 0.25 2.59 0.83", "Hf 0.18 -2.78 0.72", "O -1.16 -1.65 2.08", "O -0.31 1.31 2.62", "O -0.37 1.24 -2.68", "Hf 2.96 -0.46 0.77", "O 1.63 -1.85 1.97", "Hf 0.55 -0.46 3.22", "O 2.31 0.52 -2.62", "Hf -2.04 2.25 -1.88", "O 2.42 0.43 2.76", "O 1.81 3.25 -0.55", "O -1.08 -1.54 -3.28", "O -0.86 3.66 -0.58", "O -3.36 -1.81 -0.52", "O -2.90 0.53 -2.57", "O 3.76 1.21 -0.06", "O -2.93 0.54 2.59", "Hf -2.09 -2.87 -1.87", "O -4.07 0.57 -0.01", "O 1.72 -2.04 -3.20", "O -1.56 -3.87 -0.01", "O 1.66 3.29 2.06", "Hf 3.18 2.20 -1.84", "O -1.02 3.70 2.02", "Hf -2.05 2.25 3.29"]}, "warnings_in_any_run_including_those_set_aside": {"cutoff_below_recommended": "The cutoff of 420 eV is below the recommended 500 eV.", "changed_orbitals": "An atom's p, d or f electrons moved to other orbitals or atoms between two SCF runs.", "neb_electronic_states": "The barrier may be based on energies from two different electronic states.", "neb_end_point": "The first end point is at least 0.425 eV higher than another geometry on the same side of the energy maximum, so the barrier from this end point is underestimated.", "lost_moment": "An atom or the cell lost its initial magnetic moment."}, "run_times": ["a first look at one charge, with several r²SCAN relaxations side by side, in our DFT code (97 atoms): 619 s on 16 vCPUs (AMD EPYC).", "a stretch of the search, which is many r²SCAN relaxations and elastic bands, in our DFT code, 10 runs (97 to 289 atoms): 1,756 to 7,631 s each on 16 vCPUs (AMD EPYC).", "r²SCAN single point, in our DFT code, 2 runs (97 atoms): 34 to 44 s each on 16 vCPUs (AMD EPYC).", "r²SCAN single point, at the higher cutoff and on the finer mesh, in our DFT code, 5 runs (289 atoms): 158 to 235 s each on 16 vCPUs (AMD EPYC).", "relaxations in r²SCAN and then in HSE06, in our DFT code (97 atoms): 145 s on 16 vCPUs (AMD EPYC).", "elastic bands in r²SCAN and then in HSE06, with their ends' relaxations, in our DFT code, 4 runs (97 atoms): 968 to 1,276 s each on 16 vCPUs (AMD EPYC).", "HSE06 single point, in our DFT code (97 atoms): 128 s on 16 vCPUs (AMD EPYC).", "r²SCAN single points that test a closed shell against spin-polarised states, in our DFT code (289 atoms): 897 s on 16 vCPUs (AMD EPYC).", "r²SCAN and HSE06 single points that test a closed shell against spin-polarised states, in our DFT code, 2 runs (97 atoms): 624 to 693 s each on 16 vCPUs (AMD EPYC)."]}